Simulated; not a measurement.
{"formula": "Sr2NiPtZn6", "space_group": "Fm-3m", "property": "electric field gradients and quadrupole couplings", "method": {"name": "r²SCAN", "program": "dft", "known_error": "In our tests on 74 crystals, 83 quadrupole couplings of various elements lay typically 10% from the measured ones, and within 25% four times in five, though small ones can be far off."}, "notes": ["The gradients are for atoms at rest. Vzz is the tensor's principal value of largest size. A coupling is the size of eQVzz/h, for the isotope's tabulated quadrupole moment Q (Stone, IAEA, INDC(NDS)-0833, 2021).", "Spin–orbit coupling is left out, which can move the gradients at and beside Pt. In our tests it moved some heavy elements' by next to nothing, and Bi's in Bi₂Se₃ by over half."], "structure": {"cell": {"a": 9.44}, "sites": [["Sr", "8c", 0.25, 0.25, 0.25], ["Ni", "4a", 0, 0, 0], ["Pt", "4b", 0.5, 0.5, 0.5], ["Zn", "24e", 0.2411, 0, 0]], "relaxed_in": "r²SCAN", "starting_structure": "a calculated one from the Alexandria database"}, "values": {"sites": {"Sr": {"Vzz_1e21_V_per_m2": 0.0}, "Ni": {"Vzz_1e21_V_per_m2": 0.0}, "Pt": {"Vzz_1e21_V_per_m2": 0.0}, "Zn": {"Vzz_1e21_V_per_m2": -13.1, "asymmetry": 0.0, "Vzz_axis": "along ⟨100⟩ (along its bonds to Ni and Pt)", "isotope": "67Zn", "quadrupole_coupling_size_MHz": 38.6, "highest_NQR_line_MHz": 11.6}}}, "ground_state": {"method": "r²SCAN", "program": "dft", "energy_above_hull_meV_per_atom": 79, "magnetic_order": "none"}, "notes_on_the_results": {"notes": ["Among the atoms of Zn, Vzz lies along 3 different directions."]}, "run_times": {"this_property": ["r²SCAN single point with electric field gradients, 2 runs (10 atoms): 15 s (1,024 k-points) and 22 s (12×12×12 k-mesh) on 4 vCPUs (AMD EPYC)."]}}